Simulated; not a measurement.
{"property": "adsorption energy", "adsorbate": "HfBr4", "adsorbate_name": "hafnium tetrabromide", "adsorbate_formula": "Br4Hf", "surface": "bare TiN(100)", "series": ["Adsorption of compounds of Hf on bare TiN(100), changing the ligands", "Adsorption of the compounds MBr4 on bare TiN(100), changing the central atom M", "Adsorption of HfBr4 on the metals, nitrides and oxides that meet in selective deposition, changing the surface"], "definition": "The energy of the slab with one adsorbate, less those of the relaxed clean slab and the free adsorbate, so that a negative one means binding. It has no zero-point, thermal or spin–orbit term.", "method": "Plane-wave PAW DFT, with a dipole correction and Gaussian smearing of 0.2 eV, extrapolated to none. r²SCAN+rVV10 relaxed the slabs at a cutoff of 570 eV with a shifted 2×2 mesh, and their energies are single points with a Γ-centred 3×3 mesh. rev-vdW-DF2 and vdW-DF2 each relaxed the lowest structure and its references again, with no search of its own (so a looser form may be lower in it) and with the slab scaled to its own lattice, at 510 eV (570 for vdW-DF2). The free adsorbate is in a box, at Γ with 0.01 eV of smearing. The DFT code's cutoffs are the middle of a smooth edge, and its single points have its search for lower electronic states. The slab's runs have no spin.", "slab": "The slab was cut from the bulk crystal, with 4 atomic layers. The lowest 2 are held at the bulk's places. Its cell has 52 Ti and 52 N, and one adsorbate on one side, which is 0.86 per nm².", "search": "The learned potential PET-MAD with D3 and another learned potential proposed poses from 208 starts and 48 further moves. DFT took a few steps in 6 trials, and went on to relax 1. The search was for the whole molecule, and didn't look for its reactions, whose products may lie much lower. Starts were put in contact, so a barrier may lie between the gas and a structure here.", "known_errors": "Against 5 measured energies of small molecules on RuO₂, IrO₂ and TiN, r²SCAN+rVV10 failed our check. It missed them by 0.47 eV on average (41% of their mean), mostly binding too strongly. The other methods' errors in the energies were 31% in rev-vdW-DF2, 17% in vdW-DF2 and 36% in RPBE. None of those adsorbates had Br or Hf. Against the RPA on its own structures, on Cu, Ru, Mo and TiN, r²SCAN+rVV10 bound molecules more strongly by 0.42 eV on average (44%, in 38 cases), and atoms and radicals by 0.45 eV (12%, in 17). rev-vdW-DF2 did so by 21% and 13%. In 70 random cases, two searches that were at least as thorough as this one differed by over 0.05 eV in five (by up to 1.2 eV, or about 50%), and in a sixth only one of them found a minimum with the molecule whole. So a lower structure is missed in a few per cent or more. In 25 cases, 1.3 to 2 times the area moved the energy by 0.02 eV on average (1%), and 0.19 at most. On ten metallic faces two more held layers moved CO's and O's energies by 0.06 eV on average (2%), and by 0.13 at most. ", "adsorption_energy_eV": {"r²SCAN+rVV10": -3.75, "rev-vdW-DF2": -3.27, "vdW-DF2": -2.57}, "agreement": "The 3 functionals agree on the sign. They span 1.18 eV, or 31% of r²SCAN+rVV10's value.", "log10_of_the_desorption_rate_per_s": {"about": "Only an estimate, which takes the binding energy for the barrier. Its prefactor of 1e16 per second is assumed, and could be off by two or three powers of ten. Each 0.1 eV of error in the energy is about another, and r²SCAN+rVV10 mostly binds too strongly, so the true rate is probably higher, and may lie outside the range. A reaction may come first.", "150 °C": {"r²SCAN+rVV10": -29, "range_over_the_functionals": [-29, -15]}, "300 °C": {"r²SCAN+rVV10": -17, "range_over_the_functionals": [-17, -7]}}, "in_r²SCAN+rVV10": {"geometry": {"about": "A bond here is a distance within 0.4 Å of the sum of two covalent radii, or 0.3 Å with H.", "binding": "Its Hf is bonded to 1 N of the surface; 4 of its Br are each bonded to 1 Ti of the surface.", "bonds_to_the_surface": {"adsorbate Hf (which had bonds to 4 Br) to surface N (which had bonds to 5 Ti)": {"ang": [2.03], "bond_index_ICOBI": [1.02]}, "adsorbate Br (which had bonds to 1 Hf) to surface Ti (which had 5 N among its neighbours)": {"ang": [2.76, 2.76, 2.76, 2.77], "bond_index_ICOBI": [0.29, 0.29, 0.29, 0.29]}}, "height_of_its_lowest_Hf_over_the_outermost_N_and_Ti_ang": 2.28, "its_most_changed_bonds_free_and_adsorbed_ang": {"Br–Hf": [[2.446, 2.602], [2.446, 2.602], [2.446, 2.602], [2.446, 2.601]]}, "largest_move_in_the_slab_but_for_H_ang": {"Ti": 0.22}, "shortest_distance_to_its_periodic_images_ang": 5.84}, "parts_of_the_energy_eV": {"straining_the_slab": 0.81, "straining_the_adsorbate": 2.63, "between_its_periodic_images_without_the_slab": 0.0, "joining_the_two_in_those_shapes": -7.19}, "rVV10's_term_within_the_whole_eV": -0.82, "bader_charges_e": {"net_on_the_adsorbate's_atoms": -0.54, "at_its_closest_bonds_before_and_after": {"adsorbate Hf (which had bonds to 4 Br)": [2.22, 2.09], "surface N (which had bonds to 5 Ti)": [-1.78, -1.91], "adsorbate Br (which had bonds to 1 Hf)": [-0.56, -0.66], "surface Ti (which had 5 N among its neighbours)": [1.84, 1.81]}}, "dipole_of_the_free_adsorbate_debye": 0.0, "work_function_clean_and_covered_eV": [2.78, 3.78], "d_band_centre_of_the_clean_site_from_the_fermi_level_eV": {"Ti": 0.83}, "vibrations": {"about": "Harmonic and unscaled. The slab is fixed but for atoms bonded to the adsorbate (unless 6.5 or more times as heavy as their partner), so some modes are partly the slab's. The zero-point change is with all of it fixed. The adsorbed list has only modes with over 12% of their kinetic energy on the adsorbate, so it may lack the Hf–N and Br–Ti stretching against the surface, in which mostly the slab's lighter atom moves. Modes against the surface are rough, and those under 100 cm⁻¹ aren't listed.", "free_per_cm": [277, 275, 275, 234], "adsorbed_per_cm": [207, 206, 196, 167, 132, 103, 103, 103], "change_of_zero_point_energy_on_adsorption_eV": 0.02}, "structure": {"about": "In Å, from the slab's nearest atom, with z along the outward normal.", "cell_ang": [[10.77, 0.0, 0.0], [0.0, 10.77, 0.0], [0.0, 0.0, 27.0]], "adsorbate": ["Hf 0.00 0.00 2.03", "Br 0.49 -2.51 2.52", "Br -2.51 -0.50 2.52", "Br -0.49 2.51 2.52", "Br 2.51 0.49 2.53"], "nearest_atoms_of_the_slab": ["N 0.00 0.00 0.00", "Ti -0.43 2.17 -0.22", "Ti 0.43 -2.17 -0.22", "Ti -2.17 -0.43 -0.22", "Ti 2.18 0.43 -0.22", "N -0.84 4.18 -0.23", "N -4.18 -0.84 -0.23", "N 0.84 -4.18 -0.23", "N 4.18 0.84 -0.23", "N 1.68 2.51 -0.22", "N -1.67 -2.51 -0.22", "N 2.51 -1.67 -0.22", "N -2.51 1.67 -0.22"]}}, "as_the_other_functionals_relaxed_it": {"rev-vdW-DF2": {"lattice_longer_by_percent": 0.1, "bond_from_its_Hf_to_N_ang": 2.04}, "vdW-DF2": {"lattice_longer_by_percent": 2.5, "bond_from_its_Hf_to_N_ang": 2.05}}, "orbital_levels_from_the_vacuum_eV": {"about": "An empty level within 1.2 eV of the vacuum is left out.", "r²SCAN+rVV10": {"free_adsorbate": {"highest_filled": -7.93, "lowest_empty": -2.91}}}, "runs_below": "They are those on the slab with its adsorbate, and any that ran out of memory. The references' had like inputs, and are left out with their warnings. The first steps were stopped after six on purpose, which the DFT code can call a failure.", "run_times": ["relaxations with a learned potential, and not DFT (109 atoms): 27 s on one shared H100.", "search for poses with the learned potential PET-MAD-S 1.6.0 and D3 (109 atoms): 1,160 s on 16 vCPUs (AMD EPYC).", "r²SCAN+rVV10 first steps from several poses in the DFT code, 2 runs (109 atoms): 623 to 956 s each on 8 vCPUs (AMD EPYC).", "r²SCAN+rVV10 forces at displaced structures, for vibrations, in the DFT code (109 atoms): 4,965 s on 8 vCPUs (AMD EPYC).", "r²SCAN+rVV10 single point (109 atoms): 417 s on 16 vCPUs (AMD EPYC).", "run in the DFT code that needed more memory: 362 s on 8 vCPUs (AMD EPYC).", "rev-vdW-DF2 relaxation (109 atoms): 154 s on 8 vCPUs (AMD EPYC).", "rev-vdW-DF2 single point (109 atoms): 85 s on 16 vCPUs (AMD EPYC).", "vdW-DF2 relaxation (109 atoms): 217 s on 8 vCPUs (AMD EPYC).", "vdW-DF2 single point (109 atoms): 105 s on 16 vCPUs (AMD EPYC)."]}